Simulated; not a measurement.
{"material": "amorphous SiO₂/largely crystalline HfO₂ with an oxide layer of Ac, at 10.9×10¹⁴ cations/cm²", "family": "thinner and thicker dipole layers between amorphous silica and largely crystalline hafnia", "design": {"dopant": "Ac", "codopant": null, "share": 50, "cations": 12}, "added_cations_1e14_per_cm2": {"Ac": 10.88}, "method": "Learned potentials made this structure. NEP89 quenched the two films, and PET-MAD relaxed them, and then, with every mass set to 25 u, melted the middle of the stack at 5000 K, held it at 3200 K for 4.5 ps, cooled it to 1400 K in 9 ps and then to 100 K, and relaxed it. r²SCAN at 500 eV (PAW, Γ point, dipole correction) then relaxed it for up to 12 steps, towards 0.12 eV/Å. Atoms tagged 0 stayed where the potentials put them, and those tagged 2 moved as one body. The undoped stacks' and crystalline oxides' values were calculated beforehand in the DFT code, with the same PAW files. A threshold shift is the vacuum step of a blank, which is the same stack with a layer of HfO₂, less this stack's. The blank's layer has as many cations as this one. What HSE06 adds to the blank is taken from a blank with eight. No cell was tested for whether bonds still join the silica to the hafnia.", "check_against_measurements": "At this dose the method failed its check. With La, Al and Y, mean shifts from the blank were 0.37 V off, where predicting no shift gives 0.29, though the three came out in the measured order. From the stack with no layer, which wasn't the check's zero, they were 0.20 V off. The measured values were interpolated or scaled from other doses, and the other elements and quantities are unchecked at this one. No measured shift was compared for Ac.", "limits": "There is no silicon channel, gate metal or fixed charge, and the layer was put at the interface by hand. The potentials have no explicit long-range electrostatics. PET-MAD's energies favour large dipoles more than r²SCAN's do, so it probably exaggerates differences between layers. The slab's free faces can set its gap. The melt's height is fixed by an assumed volume for each oxide, which the added thickness mostly repeats.", "note": "This is one small glass. Its step scatters from glass to glass by 0.6 to 1.2 V, depending on the layer, so only the mean of many is a prediction. A state's shares are as the DFT code divides it among the atoms, and another division would give other shares.", "zero_of_the_shifts": "The blank only adds HfO₂ to HfO₂, which should shift nothing, yet its vacuum step lies 0.41 ± 0.05 V from that of the stack with no layer, for an unknown cause. So the zero of these shifts is unsure by about that much, and those from the blank were mostly more negative than the measured ones.", "threshold_shift_of_all_cells_V": {"mean": -0.761, "standard_error": 0.081, "cells": 127, "mean_from_the_stack_with_no_layer": -0.349}, "r2SCAN": {"vacuum_step_hafnia_less_silica_eV": -0.93, "slab_gap_eV": 4.164, "highest_filled_state_shares": {"O": 0.96, "Si": 0.0, "Hf": 0.04, "Ac": 0.0}, "lowest_empty_state_shares": {"O": 0.57, "Si": 0.03, "Hf": 0.11, "Ac": 0.28}, "threshold_shift_V": -1.321, "largest_force_left_eV_per_angstrom": 1.989, "dopants": {"Ac": {"effective_coordination_number": 5.44, "oxygen_bond_angstrom": 2.523, "share_of_its_oxygens_on_Si": 0.36, "share_of_its_oxygens_on_Hf": 0.66}}, "Si_O_Si_bridges": 41, "oxygens_on_one_Si": 15, "O_O_bonds": 0}, "structure_from_the_learned_potentials": {"cell_angstrom": [10.5, 10.5, 31.0], "elements": "O O O O O Si Si Si Si O Si Si O O O O O O O O Si Si O O Si Si O O O O Si O O Si Si O O Si O O Si Si Si Si O Si O O O O O O Si Si O O O Si O O O O O Si O O O O O Si O O Hf O Hf Hf Hf Hf O O O O O O O O O O O Hf O O O O O O O O O O O O O O Hf Hf Hf O O O O O Hf Hf Hf O O O O O Hf Hf Hf Hf Hf Hf O Hf O Hf Hf O O O O O Hf Hf O O Hf O O O O Ac O Ac O Ac O Ac Ac O Ac Ac Ac O O O O O O O O Ac Ac O Ac O O O Ac O", "tags": "011010011110010011100101011000111100001111111011100001110000000000111001221111211121211221222121121212211212212121211212122122221122111121222112111111111111111111111111111111", "positions_angstrom": [[1.5, 6.109, 8.402], [3.531, 0.238, 14.42], [10.156, 7.655, 12.637], [9.453, 1.032, 5.075], [10.005, 10.162, 12.02], [4.208, 8.184, 6.08], [9.647, 2.476, 5.87], [10.142, 9.152, 13.273], [0.518, 6.945, 11.416], [4.532, 10.429, 10.881], [8.177, 4.764, 9.194], [3.072, 6.487, 8.269], [7.533, 4.379, 7.772], [9.158, 6.82, 15.498], [8.498, 3.562, 5.457], [2.8, 2.696, 7.394], [2.366, 1.35, 9.811], [2.322, 10.335, 12.078], [2.288, 3.327, 18.688], [9.347, 2.106, 7.433], [7.524, 4.675, 6.185], [2.09, 0.271, 13.653], [7.769, 8.031, 7.514], [3.485, 2.134, 12.023], [6.704, 9.218, 7.544], [0.012, 6.566, 8.659], [10.5, 7.54, 9.975], [3.265, 4.152, 5.31], [8.193, 6.123, 5.801], [9.105, 8.671, 5.274], [3.197, 0.833, 11.169], [10.214, 0.824, 16.584], [9.126, 0.43, 9.616], [5.054, 0.264, 15.22], [9.963, 10.041, 5.587], [0.976, 9.902, 5.067], [5.645, 8.907, 6.359], [2.952, 1.328, 8.259], [6.657, 3.467, 12.168], [6.43, 1.532, 10.121], [2.886, 7.267, 15.346], [3.339, 6.053, 11.299], [8.655, 0.02, 11.153], [7.336, 2.503, 11.076], [1.036, 9.546, 14.101], [2.338, 2.895, 5.838], [9.704, 5.189, 8.86], [3.674, 6.521, 9.77], [7.457, 9.535, 11.431], [3.351, 7.867, 7.434], [0.69, 3.065, 5.706], [9.98, 10.101, 7.209], [4.397, 5.188, 5.948], [5.523, 0.273, 9.615], [6.024, 9.346, 9.039], [8.824, 3.932, 15.873], [5.934, 4.643, 5.745], [2.359, 10.478, 5.682], [3.961, 5.355, 7.517], [3.424, 9.337, 5.26], [2.252, 0.192, 7.315], [2.692, 1.472, 5.088], [4.458, 0.77, 8.523], [8.807, 7.499, 6.407], [10.143, 7.243, 7.27], [4.354, 6.725, 5.334], [2.1, 7.112, 11.673], [7.469, 5.836, 10.134], [8.337, 3.402, 10.138], [9.003, 0.622, 7.99], [7.481, 0.161, 7.561], [1.192, 1.618, 13.715], [3.824, 5.128, 25.504], [4.974, 3.377, 25.929], [2.252, 3.091, 20.721], [3.266, 4.511, 17.142], [10.347, 5.242, 15.211], [8.417, 7.921, 18.734], [10.224, 3.387, 25.933], [4.381, 6.996, 20.585], [6.02, 9.46, 14.832], [2.313, 6.092, 18.601], [2.532, 3.385, 25.879], [9.4, 3.502, 18.677], [5.294, 5.129, 24.115], [6.19, 3.508, 22.198], [6.515, 6.97, 22.292], [5.293, 8.63, 24.112], [10.22, 10.386, 25.928], [0.259, 8.719, 21.16], [7.778, 10.384, 25.878], [7.82, 8.634, 23.921], [5.295, 1.632, 24.11], [1.077, 4.515, 16.598], [2.529, 10.382, 25.875], [2.056, 8.432, 20.333], [10.11, 9.08, 19.158], [2.573, 1.637, 23.92], [0.93, 6.965, 22.099], [2.571, 8.636, 23.916], [9.043, 10.241, 21.5], [4.971, 10.381, 25.925], [4.968, 6.879, 25.927], [0.885, 4.884, 20.441], [7.57, 8.108, 15.477], [1.159, 10.387, 24.402], [6.963, 1.803, 21.584], [7.822, 5.133, 23.923], [10.22, 6.883, 25.929], [6.313, 10.398, 22.202], [7.777, 6.887, 25.878], [9.529, 6.232, 18.373], [6.412, 3.381, 24.403], [10.323, 1.424, 21.958], [1.162, 3.387, 24.404], [3.642, 1.716, 20.866], [6.91, 8.665, 19.812], [7.824, 1.636, 23.922], [6.89, 7.15, 17.245], [7.781, 3.384, 25.88], [5.514, 5.433, 21.36], [3.821, 8.63, 25.501], [9.072, 8.634, 25.506], [2.416, 6.38, 20.585], [6.408, 6.88, 24.404], [9.075, 5.133, 25.507], [2.527, 6.886, 25.871], [3.827, 1.63, 25.504], [2.707, 8.405, 16.542], [0.425, 4.735, 18.487], [6.41, 10.382, 24.403], [0.043, 8.636, 24.116], [8.773, 2.591, 21.428], [3.557, 4.643, 21.086], [5.033, 4.114, 18.0], [9.022, 7.548, 21.001], [9.075, 1.636, 25.507], [7.5, 8.727, 21.716], [0.045, 1.639, 24.116], [2.572, 5.131, 23.918], [1.157, 6.885, 24.4], [0.688, 1.581, 20.209], [0.906, 3.152, 22.314], [0.043, 5.135, 24.114], [3.842, 6.139, 16.08], [4.534, 3.483, 13.641], [4.819, 0.066, 16.799], [3.66, 9.903, 21.656], [6.949, 7.123, 13.825], [5.295, 8.454, 12.628], [7.015, 5.292, 20.129], [9.273, 1.106, 18.729], [4.563, 1.627, 18.546], [1.36, 6.711, 15.066], [7.346, 4.697, 17.744], [0.38, 8.929, 16.555], [4.547, 8.136, 18.173], [5.783, 1.617, 14.706], [4.308, 9.969, 19.471], [8.381, 1.524, 11.88], [10.453, 5.449, 11.476], [3.532, 3.264, 15.704], [9.032, 9.351, 14.429], [2.724, 4.592, 11.592], [8.438, 9.163, 17.151], [0.881, 3.25, 11.625], [9.283, 1.869, 14.714], [1.104, 10.286, 22.264], [8.031, 5.627, 12.35], [4.711, 6.148, 12.138], [3.613, 7.868, 14.083], [6.811, 1.666, 19.64], [9.282, 5.124, 21.708], [10.15, 4.033, 13.612]]}, "structure_after_r2SCAN": {"cell_angstrom": [10.5, 10.5, 31.0], "elements": "O O O O O Si Si Si Si O Si Si O O O O O O O O Si Si O O Si Si O O O O Si O O Si Si O O Si O O Si Si Si Si O Si O O O O O O Si Si O O O Si O O O O O Si O O O O O Si O O Hf O Hf Hf Hf Hf O O O O O O O O O O O Hf O O O O O O O O O O O O O O Hf Hf Hf O O O O O Hf Hf Hf O O O O O Hf Hf Hf Hf Hf Hf O Hf O Hf Hf O O O O O Hf Hf O O Hf O O O O Ac O Ac O Ac O Ac Ac O Ac Ac Ac O O O O O O O O Ac Ac O Ac O O O Ac O", "tags": "011010011110010011100101011000111100001111111011100001110000000000111001221111211121211221222121121212211212212121211212122122221122111121222112111111111111111111111111111111", "positions_angstrom": [[1.5, 6.109, 8.402], [3.141, 0.471, 14.385], [9.915, 7.782, 12.644], [9.453, 1.032, 5.075], [9.509, 10.148, 11.895], [4.208, 8.184, 6.08], [9.647, 2.476, 5.87], [9.752, 9.289, 13.244], [0.263, 7.014, 11.44], [4.313, 10.423, 10.839], [8.089, 4.928, 9.177], [3.072, 6.487, 8.269], [7.533, 4.379, 7.772], [8.838, 7.234, 15.477], [8.498, 3.562, 5.457], [2.8, 2.696, 7.394], [2.206, 1.343, 9.736], [2.066, 10.403, 12.035], [1.21, 3.449, 18.469], [9.347, 2.106, 7.433], [7.524, 4.675, 6.185], [1.718, 0.43, 13.564], [7.769, 8.031, 7.514], [3.323, 2.139, 11.965], [6.704, 9.218, 7.544], [0.007, 6.58, 8.668], [10.413, 7.598, 9.939], [3.265, 4.152, 5.31], [8.193, 6.123, 5.801], [9.105, 8.671, 5.274], [3.006, 0.862, 11.104], [9.45, 0.933, 16.553], [9.071, 0.615, 9.607], [4.691, 0.466, 15.088], [9.963, 10.041, 5.587], [0.976, 9.902, 5.067], [5.645, 8.907, 6.359], [2.952, 1.328, 8.259], [6.249, 3.574, 12.142], [6.184, 1.761, 10.048], [2.313, 7.357, 15.212], [3.022, 5.94, 11.262], [8.358, 0.329, 11.029], [7.007, 2.703, 11.036], [0.616, 9.762, 14.043], [2.338, 2.895, 5.838], [9.667, 5.211, 8.864], [3.581, 6.498, 9.816], [6.935, 10.171, 10.961], [3.351, 7.867, 7.434], [0.69, 3.065, 5.706], [9.98, 10.101, 7.209], [4.397, 5.188, 5.948], [5.575, 0.208, 9.739], [5.845, 9.278, 8.901], [7.88, 4.546, 15.276], [5.934, 4.643, 5.745], [2.359, 10.478, 5.682], [3.961, 5.355, 7.517], [3.424, 9.337, 5.26], [2.252, 0.192, 7.315], [2.692, 1.472, 5.088], [4.458, 0.77, 8.523], [8.807, 7.499, 6.407], [10.143, 7.243, 7.27], [4.354, 6.725, 5.334], [1.87, 7.082, 11.647], [7.356, 6.075, 9.975], [8.098, 3.632, 10.218], [9.003, 0.622, 7.99], [7.481, 0.161, 7.561], [0.875, 1.806, 13.554], [2.444, 5.268, 25.086], [3.594, 3.517, 25.511], [1.076, 3.259, 20.484], [2.332, 4.896, 17.205], [9.736, 5.49, 14.96], [7.38, 7.837, 18.474], [8.844, 3.527, 25.515], [3.068, 7.21, 20.026], [5.56, 9.674, 14.541], [0.995, 6.192, 18.225], [1.152, 3.525, 25.462], [8.166, 3.377, 17.853], [3.914, 5.268, 23.697], [4.921, 3.807, 21.676], [5.134, 7.055, 21.787], [3.913, 8.77, 23.694], [8.84, 10.526, 25.51], [-1.041, 8.815, 20.963], [6.398, 10.524, 25.46], [6.44, 8.774, 23.503], [3.915, 1.772, 23.692], [0.137, 4.448, 16.321], [1.149, 10.522, 25.457], [0.773, 8.539, 20.165], [9.004, 9.033, 18.972], [1.193, 1.777, 23.502], [-0.44, 7.011, 21.795], [1.191, 8.776, 23.498], [7.772, 10.319, 21.165], [3.591, 10.52, 25.507], [3.588, 7.018, 25.509], [-0.363, 4.933, 20.061], [7.086, 8.299, 15.235], [-0.221, 10.527, 23.984], [5.506, 2.011, 21.129], [6.442, 5.273, 23.505], [8.84, 7.023, 25.511], [4.989, 10.536, 21.77], [6.397, 7.027, 25.46], [8.442, 6.101, 18.142], [5.032, 3.521, 23.985], [8.994, 1.583, 21.503], [-0.218, 3.527, 23.986], [2.598, 1.984, 20.568], [5.846, 8.88, 19.353], [6.444, 1.776, 23.504], [6.176, 7.217, 16.815], [6.401, 3.524, 25.462], [4.257, 5.553, 20.422], [2.442, 8.77, 25.083], [7.692, 8.773, 25.088], [1.111, 6.533, 20.199], [5.028, 7.02, 23.986], [7.695, 5.273, 25.089], [1.148, 7.025, 25.453], [2.447, 1.77, 25.086], [1.933, 8.533, 16.283], [-0.742, 4.568, 18.137], [5.03, 10.522, 23.985], [-1.337, 8.776, 23.698], [7.384, 2.657, 20.969], [2.222, 4.904, 20.819], [3.808, 4.738, 18.572], [7.721, 7.646, 20.718], [7.696, 1.776, 25.089], [6.172, 8.821, 21.319], [-1.335, 1.779, 23.698], [1.193, 5.27, 23.5], [-0.223, 7.024, 23.982], [-0.594, 1.808, 19.808], [-0.434, 3.289, 21.941], [-1.337, 5.274, 23.696], [3.265, 6.38, 16.17], [4.009, 3.602, 13.603], [4.481, 0.235, 16.663], [2.339, 10.103, 21.223], [6.598, 7.395, 13.52], [4.696, 8.444, 12.484], [6.055, 5.752, 19.513], [7.827, 0.984, 18.392], [3.284, 1.836, 18.061], [1.028, 6.463, 14.784], [6.255, 4.802, 17.261], [-0.336, 9.154, 16.652], [3.858, 8.454, 17.84], [5.444, 1.854, 14.687], [2.783, 10.188, 18.937], [8.159, 1.761, 11.831], [10.111, 5.564, 11.487], [3.187, 3.507, 16.035], [8.572, 9.562, 14.298], [2.316, 4.517, 11.396], [7.531, 9.335, 16.987], [0.356, 3.272, 11.475], [8.697, 2.202, 14.734], [-0.193, 10.485, 21.884], [7.611, 5.677, 12.291], [4.301, 5.972, 12.246], [3.165, 7.962, 14.037], [5.461, 1.915, 19.208], [7.965, 5.24, 21.306], [9.655, 4.106, 13.477]]}, "run_times": ["melt and quench of 2 cells with the learned potential PET-MAD, 64 runs (174 atoms): 2,699 to 5,147 s each on 4 vCPUs (AMD EPYC, Intel Xeon).", "r²SCAN relaxation, 128 runs (174 atoms): 419 to 4,135 s each on 16 vCPUs (AMD EPYC, Intel Xeon).", "a step, with no result as it stopped with an error, 8 runs: 7 to 9 s each on 16 vCPUs (AMD EPYC, Intel Xeon)."]}